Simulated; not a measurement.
{"formula": "Cs2TeBr6", "space_group": "Fm-3m", "property": "the band gap in LAK, TASK, mTASK or HLE17, semilocal stand-ins for a hybrid", "method": {"name": "a meta-GGA made for gaps, starting from the crystal as relaxed in r²SCAN+rVV10", "program": "VASP 6.6.1", "settings": {"functional": "HLE17"}, "run_in": "HLE17", "in_general": "Each meta-GGA is self-consistent on the ground state's structure and magnetic order, without spin–orbit coupling. In our tests against measured gaps, mean errors for s–p semiconductors and wide-gap insulators were: TASK +0.1 and −0.5 eV, mTASK +0.4 and +0.5, LAK −0.2 and −2.4, HLE17 −0.3 and −1.7, and r²SCAN −0.6 and −2.5. All were low for oxides with empty d shells, and TASK averaged −0.7 in oxides and fluorides. VASP gives the levels, and our own scripts find the band edges. Any check in GPAW calls Libxc through a wrapper of our own for LAK and HLE17, and makes some of its PAW files afresh.", "caveats": ["HLE17's authors scaled its exchange and correlation empirically, partly to match semiconductors' measured band gaps, and this crystal may have been among those used."]}, "values": {"band_gap_in_HLE17_in_eV": 2.28, "excess_of_the_least_direct_gap_over_the_band_gap_in_HLE17_in_eV": 0.2}, "structure": {"cell": {"a": 10.866}, "sites": [["Cs", "8c", 0.25, 0.25, 0.25], ["Te", "4a", 0, 0, 0], ["Br", "24e", 0.2499, 0, 0]], "relaxed_in": "r²SCAN+rVV10", "starting_structure": "a measured one from the Crystallography Open Database"}, "notes_on_the_results": {"notes": ["Band gap in HLE17, by VASP, on the structure that r²SCAN+rVV10 gave: 2.28 eV, indirect, from W to L. The least direct gap is 2.49 eV, at L.", "Band gap in r²SCAN+rVV10 itself, by our DFT code in the ground state: 2.10 eV, indirect, from W to L."]}, "run_times": {"this_calculation": ["VASP, HLE17 ground state and band-edge search (9 atoms, 3×3×3 k-mesh): 79 s on 16 vCPUs (AMD EPYC)."]}}